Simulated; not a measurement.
{"material": "amorphous Sn₄₄Al₃₅In₂₁ oxide", "nominal_atomic_percent": {"Al": 12.87, "In": 7.72, "O": 63.24, "Sn": 16.18}, "how_its_cells_were_made": "The learned potential PET-MAD-S 1.6 cooled 6 melts of about 99 atoms (starting temperature 3500 to 4100 K) at 76 to 91 K/ps, with its pressure corrected to DFT's, to 45% of their starting temperature, and then to 300 K in a few ps. VASP, in r²SCAN+rVV10 without spin, then relaxed each glass's atoms and volume at 0 K. Springs kept the hot anions from pairing. So fast a quench leaves more disorder than a real glass has, and the composition may really crystallise or unmix.", "cell": "Number 6 of 6. One cell's values scatter about the glass's.", "atoms_in_the_cell": {"Al": 12, "In": 8, "O": 62, "Sn": 16}, "structure": {"method": "A learned potential's quench, last relaxed in r²SCAN+rVV10 by our DFT code.", "cubic_cell_side_angstrom": 10.681, "positions_angstrom": {"Al": [[6.31, 8.06, 3.58], [2.67, 1.82, 2.42], [6.1, 7.01, 6.98], [8.95, 9.92, 3.61], [8.14, 4.31, 7.32], [1.14, 8.2, 4.36], [3.37, 10.64, 5.12], [6.21, 4.26, 2.58], [0.42, 7.26, 8.54], [6.46, 8.42, 0.37], [1.37, 2.58, 5.18], [9.51, 9.27, 0.35]], "In": [[0.55, 2.6, 8.55], [3.11, 4.38, 7.71], [9.65, 4.73, 10.08], [3.84, 7.83, 9.84], [1.4, 10.08, 9.6], [4.6, 3.06, 5.08], [9.03, 7.83, 5.84], [0.2, 5.32, 6.12]], "O": [[0.68, 4.09, 4.44], [2.33, 8.69, 0.55], [5.62, 4.43, 0.9], [1.75, 6.18, 7.48], [8.76, 0.76, 9.1], [7.47, 5.38, 3.02], [8.04, 0.65, 4.29], [6.21, 1.27, 1.53], [4.52, 7.39, 7.73], [10.31, 1.84, 5.42], [7.39, 8.16, 7.26], [5.51, 9.61, 3.35], [9.24, 2.8, 2.76], [0.08, 10.58, 0.37], [4.98, 9.36, 0.48], [7.84, 9.18, 10.31], [6.44, 0.06, 7.81], [8.01, 8.5, 4.1], [3.76, 9.87, 6.68], [4.78, 0.99, 4.77], [10.58, 9.71, 4.2], [2.62, 7.04, 5.08], [4.64, 7.35, 2.85], [3.39, 0.25, 2.01], [4.52, 4.67, 9.22], [7.04, 7.86, 1.89], [4.25, 4.9, 6.01], [5.43, 1.72, 9.51], [2.14, 3.61, 9.46], [7.52, 2.66, 6.75], [3.38, 0.16, 9.53], [5.85, 7.13, 5.16], [4.68, 4.51, 3.41], [9.85, 6.72, 7.41], [1.76, 7.56, 2.77], [8.81, 4.51, 5.64], [3.58, 2.47, 1.04], [6.86, 5.55, 7.68], [1.96, 0.91, 5.55], [1.46, 3.46, 6.73], [2.77, 2.62, 3.97], [8.84, 10.41, 1.89], [9.95, 7.89, 1.37], [8.07, 5.89, 0.01], [1.93, 4.69, 1.67], [9.82, 4.11, 8.08], [3.11, 6.27, 0.26], [1.13, 8.8, 6.2], [0.42, 6.25, 9.99], [9.21, 9.85, 6.59], [10.17, 5.38, 1.65], [5.82, 7.16, 10.03], [0.78, 0.63, 8.02], [7.59, 3.68, 9.22], [2.67, 9.44, 4.1], [10.22, 2.8, 10.65], [6.61, 2.87, 3.85], [4.15, 2.39, 7.07], [0.93, 1.92, 2.23], [2.03, 8.3, 8.71], [10.52, 6.94, 4.68], [10.14, 8.78, 9.25]], "Sn": [[8.54, 6.54, 1.89], [7.22, 1.82, 8.58], [3.44, 4.29, 0.24], [4.21, 6.13, 4.4], [9.86, 1.39, 1.33], [4.63, 0.77, 0.43], [0.36, 3.87, 2.56], [0.27, 10.66, 6.11], [6.35, 5.21, 9.8], [1.24, 6.73, 1.07], [8.53, 2.66, 4.81], [2.8, 7.92, 6.87], [4.48, 0.64, 7.9], [3.41, 8.9, 2.32], [6.23, 0.76, 3.42], [8.28, 9.6, 8.35]]}}, "density": {"method": "The volume that VASP's r²SCAN+rVV10 gave after the learned potential's quench.", "known_error": "It was 4% from the measured density (root mean square) in 45 oxide glasses and dense films.", "g_per_cm3": 5.63}, "thermal_conductivity": {"method": "Calculated by the harmonic theory of Allen and Feldman, in r²SCAN+rVV10 without spin, by our plane-wave PAW DFT code. That relaxed the cell's atoms again at its volume, to 0.003 eV/Å, and found its force constants by perturbation theory, at 500 eV and Γ. They were interpolated to 4×4×4 wavevectors, with the long-ranged forces of the Born charges. A mode's diffusivity sums its couplings to the others by the heat flux, and we gave that sum's delta function a Gaussian's standard deviation of 1.2 meV, which is four spacings of the lower half of the modes. The modes have Bose–Einstein statistics, and the structure is frozen at every temperature. Anharmonicity, the long free paths of sound waves, any electrons' heat and a film's interfaces are left out.", "known_error": "It usually reads low, and it failed its check on films. For about 55 bulk oxide glasses at room temperature, it gave a median 0.8 of the measured value, and 0.65 to 1.1 for eight in ten. About a quarter of those were measured as diffusivities, which we multiplied by our own heat capacities. For 19 oxide and nitride films the median was 0.8 too, but that range was 0.5 to 1.6, and it predicted the changes between one laboratory's films no better than assuming none. In–Zn and In–Ga–Zn oxides read 0.45 to 0.75, and no oxide of Hf or Zr could be checked. Other temperatures are nearly unchecked, and the cold values can be much lower still, as Si₃N₄'s was at 100 K.", "at_300_k_w_per_m_k": 0.779, "along_x_y_and_z_at_300_k_w_per_m_k": [0.772, 0.771, 0.793], "by_temperature_w_per_m_k": {"100 K": 0.396, "150 K": 0.543, "200 K": 0.649, "250 K": 0.724, "300 K": 0.779, "400 K": 0.847, "500 K": 0.886, "600 K": 0.909}}, "dielectric_response": {"method": "Perturbation theory in r²SCAN+rVV10 by our DFT code, on a shifted 2×2×2 mesh, with the ions' part from the harmonic modes at Γ. One soft mode can dominate that part in a cell.", "known_error": "These weren't themselves checked against measurements. In 356 oxide cells both constants were a median 2% above those of a method in VASP, whose static constant erred by about 25% against measured oxides. That one was 1.6 to 1.8 times too high for five of nine films with much La or Zr, and only 0.4 to 0.6 of the four highest measured constants, those of Nb₂O₅, SrTa₂O₆, LaLuO₃ and a bismuth borate.", "electronic_dielectric_constant": 3.75, "static_dielectric_constant": 11.5, "mean_born_charges_e": {"Al": 2.9, "In": 3.28, "O": -2.01, "Sn": 3.98}}, "run_times": ["r²SCAN+rVV10 relaxation, perturbation theory with a field and Allen–Feldman sums in our DFT code (98 atoms): 700 s on 16 vCPUs (AMD EPYC)."]}